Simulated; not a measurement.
{"formula": "CsK2CdI5", "space_group": "I4/mcm", "property": "relaxed structure and formation energy", "method": {"name": "r²SCAN+rVV10", "program": "our DFT code"}, "notes": ["A learned potential took the relaxation's first steps, and DFT finished it. No distortion of lower symmetry was looked for, except any that an order of spins or orbitals brings, so the crystal may be unstable against one.", "The values with spin–orbit coupling rest on a further run, with no atom moved. All the others leave it out. In our tests on six compounds, our DFT code and VASP differed by 0.01 eV per atom on average in the coupling's effect on the formation energy.", "The hull is built from a list of measured and predicted phases of these elements, in the same method. Most of those were relaxed by a learned potential and then loosely by DFT, which in a few left the potential's cell as it was.", "A label such as I1 counts that element's sites, in the structure's order.", "The formation energy is relative to bcc Cs, bcc K, hcp Cd and solid I₂.", "Our list of phases has no other structure of this formula, so none was compared.", "The gap of a halide in r²SCAN+rVV10 is typically 25 to 35% too narrow, by our tests.", "With spin–orbit coupling a gap in r²SCAN+rVV10 is usually too narrow, so it needn't be nearer the real one than the gap without."], "caution": "Some of these results are doubtful; see the notes after them.", "structure": {"cell": {"a": 9.556, "c": 16.478}, "sites": [["Cs", "4a", 0, 0, 0.25], ["K", "8h", 0.1512, 0.6512, 0], ["Cd", "4b", 0, 0.5, 0.25], ["I", "4c", 0, 0, 0], ["I", "16l", 0.1571, 0.6571, 0.3588]], "relaxed_in": "r²SCAN+rVV10", "before_relaxation": {"source": "a calculated one from the Alexandria database", "space_group": "I4/mcm", "cell": {"a": 9.929, "c": 16.809}, "sites": [["Cs", "4a", 0, 0, 0.25], ["K", "8h", 0.1562, 0.6562, 0], ["Cd", "4b", 0, 0.5, 0.25], ["I", "4c", 0, 0, 0], ["I", "16l", 0.1525, 0.6525, 0.3584]]}}, "values": {"formation_energy_eV_per_atom": -1.391, "energy_above_hull_meV_per_atom": 6, "cohesive_energy_eV_per_atom": 2.64, "band_gap_eV": 2.96, "gap_is_direct": false, "least_direct_gap_eV": 3.14, "density_g_per_cm3": 4.23, "volume_Å3_per_atom": 41.8, "magnetic_order": "none", "formation_energy_with_spin_orbit_eV_per_atom": -1.377, "band_gap_with_spin_orbit_eV": 2.84, "least_direct_gap_with_spin_orbit_eV": 2.93, "dimensions_of_bonding": 3, "is_polar": false, "nearest_neighbours_Å": {"Cd–I": 2.78, "K–I": 3.48, "Cs–I": 4.03}, "neighbours": {"Cs": "10 I (8 at 4.03 and 2 at 4.12 Å)", "K": "8 I (2 at 3.48, 2 at 3.63 and 4 at 3.76 Å)", "Cd": "4 I at 2.78 Å [CdI₄ tetrahedron, angles 100 to 115°]", "I1": "4 K at 3.63 Å and 2 Cs at 4.12 Å", "I2": "1 Cd at 2.78 Å, 3 K (1 at 3.48 and 2 at 3.76 Å) and 2 Cs at 4.03 Å"}, "lowest_mixture_of_other_formulas": [{"formula": "Cs2CdI4", "space_group": "P2_1/m", "share_of_atoms": 0.389, "formation_energy_eV_per_atom": -1.352, "structure_is_from": "the Materials Project"}, {"formula": "K3Cd2I7", "space_group": "Pmc2_1", "share_of_atoms": 0.333, "formation_energy_eV_per_atom": -1.202, "structure_is_by_analogy": true}, {"formula": "KI", "space_group": "Fm-3m", "share_of_atoms": 0.278, "formation_energy_eV_per_atom": -1.693, "structure_is_from": "the Materials Project"}], "energy_above_that_mixture_meV_per_atom": 6}, "notes_on_the_results": {"notes": ["No moments survive from a start with parallel spins.", "The band gap is indirect, from the zone-boundary point k = (0, 0, 1) to Γ. The least direct gap lies at the zone-boundary point k = (0, 0, 1). Here k is in the reciprocal axes of the conventional cell.", "Its band edges weren't searched for again with spin–orbit coupling, so its gap with that may be too wide."], "on_the_method": {"known_error": "On compounds with a large volume per atom in our tests, it missed measured formation enthalpies by 0.06 eV per atom and volumes by 1.7% on average. Its competing phases and elements may have used any of our builds. Put on one zero, their energies agreed within 0.13 meV per atom in nine of ten, but about one magnetic run in fifty ended in another state."}}, "run_times": {"relaxation_and_ground_state": ["The learned potential PET-MAD, first guess at the structure, which DFT may not use (18 atoms): 12 s on 4 vCPUs (AMD EPYC).", "Our DFT code, r²SCAN+rVV10 single point, 2 runs (18 atoms): 13 s (2×2×2 k-mesh) and 28 s (16 k-points, spin-polarised) on 4 vCPUs (AMD EPYC).", "Our DFT code, r²SCAN+rVV10 relaxation, 2 runs (18 atoms): 12 s (16 k-points, 6 steps) and 14 s (75 k-points, 2 steps) on 16 vCPUs (AMD EPYC).", "Our DFT code, r²SCAN+rVV10 single point with band energies, 2 runs (18 atoms, 16 k-points): 12 s (bands at 14 k-points) and 16 s (bands at 31 k-points) on 16 vCPUs (AMD EPYC).", "Our DFT code, r²SCAN+rVV10+SOC single point with band energies (18 atoms, 2×2×2 k-mesh, bands at 8 k-points): 23 s on 16 vCPUs (AMD EPYC).", "Together these used 24 vCPU-minutes."]}}